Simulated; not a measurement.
{"formula": "C5H6N2NiO6", "space_group": "P-1", "property": "effective masses", "method": {"name": "r²SCAN+U+rVV10 without spin–orbit coupling or phonons, as the bare bands' conductivity masses, averaged over each edge's carriers at 300 K", "program": "The DFT code and BoltzTraP2 26.3.1"}, "notes": ["A carrier's mass is the harmonic mean over directions.", "The distance to the next band is the least at one k-point, among the states within 0.1 eV of the edge.", "A density-of-states mass is that of one band with both spins which would hold as many carriers.", "The moments are held in their order, which a real crystal may have lost at 300 K. Another order, even of nearly the same energy, can halve or double a heavy mass.", "Values are capped at 50 mₑ. A heavier mass is only rough, and the interpolation's noise can make it far too light.", "These masses can depend strongly on the U, and with the same U two codes differed by a quarter in one of our tests. Real carriers in such a crystal may hop as small polarons, which are left out.", "Coordinates of k are in the reciprocal axes of the conventional cell.", "The remaining notes are on the crystal's structure and ground state.", "In our tests on oxides of divalent Mn or Ni, the gap in r²SCAN with a U was mostly too narrow, by up to 1.8 eV.", "r²SCAN+U+rVV10 can choose the wrong magnetic order, or give one to a crystal that really has none."], "caution": "Some of these results are doubtful; see the notes after them.", "structure": {"cell": {"a": 6.808, "b": 7.286, "c": 8.485, "alpha": 106.83, "beta": 90.27, "gamma": 112.69}, "sites": [["Ni", "2i", 0.2086, 0.2174, 0.059], ["C", "2i", 0.1323, 0.2241, 0.7214], ["C", "2i", 0.2235, 0.2352, 0.5649], ["C", "2i", 0.419, 0.2461, 0.3596], ["C", "2i", 0.4199, 0.2366, 0.5214], ["C", "2i", 0.4199, 0.7384, 0.7575], ["O", "2i", 0.0451, 0.7605, 0.2606], ["O", "2i", 0.1202, 0.8892, 0.9967], ["O", "2i", 0.2433, 0.1936, 0.8222], ["O", "2i", 0.2584, 0.524, 0.1096], ["O", "2i", 0.2414, 0.7365, 0.7187], ["O", "2i", 0.476, 0.7273, 0.8969], ["N", "2i", 0.1175, 0.2421, 0.4325], ["N", "2i", 0.2328, 0.2471, 0.3073], ["H", "2i", 0.0316, 0.7568, 0.5809], ["H", "2i", 0.1258, 0.836, 0.0915], ["H", "2i", 0.1766, 0.8218, 0.8968], ["H", "2i", 0.1627, 0.5852, 0.1651], ["H", "2i", 0.3299, 0.6014, 0.0345], ["H", "2i", 0.4558, 0.7653, 0.401]], "relaxed_in": "r²SCAN+U+rVV10 (U = 2.4 eV on Ni)", "starting_structure": "a measured one from the Crystallography Open Database"}, "values": {"electron_mass_mₑ": 3.4, "electron_masses_by_direction_mₑ": {"at 4° from [11−1]": 1.9, "at 4° from [111]": 3.0, "at 7° from [1−10]": 48}, "electron_density_of_states_mass_mₑ": 4.1, "effective_density_of_conduction_states_at_300_K_per_cm3": 2.1e+20, "conduction_bottom_at": "zone-boundary point k = (0, 0, 0.5)", "distance_to_the_next_conduction_band_of_its_spin_eV": 0.3, "distance_to_the_conduction_bottom_of_the_other_spin_eV": 0.03, "hole_mass_mₑ": 1.9, "hole_masses_by_direction_mₑ": {"along c": 0.66, "at 17° from b": 19, "at 2° from the normal to the bc plane": "over 50"}, "hole_density_of_states_mass_mₑ": 4.3, "effective_density_of_valence_states_at_300_K_per_cm3": 2.2e+20, "valence_top_at": "near k = (−0.32, 0.1, 0.5)", "distance_to_the_next_valence_band_of_its_spin_eV": 0.0, "distance_to_the_valence_top_of_the_other_spin_eV": 0.38}, "ground_state": {"method": "r²SCAN+U+rVV10", "program": "dft", "energy_above_hull_meV_per_atom": 140, "magnetic_order": "ferromagnetic", "kind_of_order_is_decided_in_this_method": false}, "notes_on_the_results": {"notes": ["The valence band comes within 0.02 eV of its top at the zone-boundary point k = (0, 0, 0.5) too.", "Holes, whose edge lies at a point near k = (−0.32, 0.1, 0.5): 0.66 mₑ along c, 19.1 at 17° from b and 77 at 2° from the normal to the bc plane, with a harmonic mean of 1.89. Their band comes within 0.02 eV of that edge at the zone-boundary point k = (0, 0, 0.5), where the gap counts as direct. Their density-of-states mass, that of one band with both spins which would hold as many carriers as all their valleys do, is 4.27 mₑ. At the edge's own wavevector, the next band of its spin lies 0.12 eV lower. Among the states within 0.1 eV of the edge, that vertical distance falls to zero. The other spin's edge lies about 0.38 eV lower.", "The remaining notes are on the crystal's structure and ground state.", "The magnetic order is undecided, since the lowest states are too close to rank with confidence.", "The gap depends on the order: in r²SCAN+U+rVV10 and on the same k-points, another state, with opposed spins and no net moment, has a gap that is 0.21 eV wider."], "on_the_method": {"known_error": "We have no test on magnets or on bands as narrow as its electrons', whose masses depend strongly on the functional and the U, and whose real carriers often hop as small polarons."}}, "run_times": {"this_property": ["r²SCAN+U+rVV10 single point with band energies, 6 runs (40 atoms, 120 k-points, spin-polarised): from 30 s (bands at 1 k-point) to 95 s (bands at 320 k-points) on 16 vCPUs (AMD EPYC), summing to 6.8 min.", "BoltzTraP2, band interpolation and Boltzmann transport (40 atoms, 8 bands, 611 irreducible k-points): 9 s on 4 vCPUs (AMD EPYC).", "Together these used 1.8 vCPU-hours."]}}